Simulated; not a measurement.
{"formula": "Cu4CdZnSn2S8", "space_group": "P-42m", "property": "point defect", "of": {"defect": "Al on Zn's site"}, "method": {"name": "HSE06 supercell at one k-point, with the atoms held where r²SCAN left them after a search in PBEsol, and corrected for its size", "program": "VASP 6.6.1, with our DFT code for the band gap and the permittivities, and pydefect 0.10.1 for the correction"}, "notes": ["Only the nearest neighbours are listed, so longer bonds may be left out.", "A shallow level's depth isn't the hybrid's own, since the model takes its mass and permittivity from the study in r²SCAN.", "The remaining notes are on the crystal's structure and ground state.", "r²SCAN puts Cu's and Ag's filled d levels too high, so such a compound's gap is typically 0.6 to 1.1 eV too narrow, and can close."], "caution": "Some of these results are doubtful; see the notes after them.", "structure": {"cell": {"a": 5.488, "c": 10.894}, "sites": [["Cu", "4m", 0, 0.5, 0.256], ["Cd", "1a", 0, 0, 0], ["Zn", "1b", 0.5, 0.5, 0.5], ["Sn", "1c", 0, 0, 0.5], ["Sn", "1d", 0.5, 0.5, 0], ["S", "4n", 0.2569, 0.2569, 0.142], ["S", "4n", 0.2558, 0.2558, 0.6303]], "relaxed_in": "r²SCAN", "starting_structure": "a calculated one from the Materials Project"}, "values": {"host_band_gap_eV": 1.14, "stable_charges": [1, 0], "transition_levels": [{"charges": "+1/0", "above_valence_band_eV": 1.12, "below_conduction_band_eV": 0.01, "kind": "shallow donor"}]}, "ground_state": {"method": "r²SCAN", "program": "our DFT code", "energy_above_hull_meV_per_atom": 10, "magnetic_order": "none"}, "notes_on_the_results": {"notes": ["Charges from +1 to −1 were calculated, in a supercell of 64 atoms whose images lie 11.0 Å apart. There, at one mean-value k-point, away from Γ, VASP relaxed ten defect structures with PBEsol, and then, with r²SCAN, the best at each charge that the defect held. A relaxation stops, often at its first step in the second functional, once it is predicted to gain under 4 meV more in the first or 8 meV in the second, and that gain is counted. One that runs out of steps may have up to 50 meV left. The size correction (after Kumagai and Oba) uses a static permittivity of 11.0 to 11.5 by axis, from our DFT code's perturbation theory with r²SCAN. That functional gives this crystal a direct gap of only 0.31 eV, so the permittivity is a rough one, from a coarse k-mesh that avoids the points of high symmetry.", "VASP then ran HSE06 on two of the defect's structures and on the perfect cell, with the atoms held. Those are the states that were stable in r²SCAN or might become so, and the hybrid hasn't tested any other charge. The valence-band top is the perfect cell's highest level, moved by r²SCAN's step from its k-point to the true top, and the gap of 1.1 eV is HSE06's by our DFT code. These values leave out spin–orbit coupling, which narrows the ground state's gap by 0.02 eV.", "As the Fermi level rises through the gap, the defect's charge goes from +1 to 0. (+1/0) is shallow: no deeper state of its electron was found, and a hydrogen-like model with a calculated band mass of 0.13 free-electron masses binds it by roughly 0.014 eV. No negative state was found to be stable in the gap.", "Counting from the valence-band top, the study from r²SCAN's energies, in the same gap, has (+1/0) shallow, about 0.014 eV from the conduction-band bottom by a hydrogen-like model.", "At a charge of +1, it has 4 S at 2.32 Å, where Zn had 4 S at 2.37 Å.", "At a charge of −1 the extra electrons spread widely from each of the search's usual starting structures that settled in PBEsol, whose conduction band lies too low. So three distorted starting structures were relaxed again at a k-point where that band lies 0.30 eV higher. None gave a settled structure with those electrons localised in the gap. A DX centre isn't ruled out."], "on_the_method": {"known_error": "Twenty donors' levels were 0.13 eV from measured ones on average, but the eight deeper than 0.1 eV were 0.3 off and the worst 1.2."}}, "run_times": {"this_property": ["Our DFT code, r²SCAN single point (16 atoms, 36 k-points): 11 s on 4 vCPUs (Intel Xeon).", "Our DFT code, HSE06 single point with band energies (16 atoms, 75 k-points, bands at 4 k-points): 4.2 min on 16 vCPUs (Intel Xeon).", "Our DFT code, r²SCAN single point with band energies (16 atoms, 64 k-points, bands at 4 k-points): 12 s on 4 vCPUs (Intel Xeon).", "Our DFT code, r²SCAN DFPT permittivity and Born charges with their ground state (16 atoms, 32 k-points): 3.0 min on 16 vCPUs (Intel Xeon).", "Our DFT code, r²SCAN DFPT Γ-point phonons with their ground state (16 atoms, 32 k-points): 17 min on 16 vCPUs (Intel Xeon).", "pydefect, finite-size charge corrections, 10 runs: 3 to 4 s each on 4 vCPUs (AMD EPYC), summing to 31 s.", "Its runs, timed or not, include those on the perfect crystal, and the semilocal search for the defect's structures."]}}